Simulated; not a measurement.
{"material": "amorphous Nb₀.₇La₀.₃O₂.₂ on 4H-SiC", "family": "amorphous insulators on GaN and silicon carbide", "design": {"channel": "4H-SiC", "host": "Nb", "guest": "La", "share": 0.3, "nitrogen": 0}, "what": "one cell of amorphous Nb₀.₇La₀.₃O₂.₂", "formula": "La9Nb21O66", "method": "Quenched from the melt with the learned potential PET-MAD, which also gave the vibrations, and relaxed with its cell in r²SCAN (our DFT code). The gap with vibrations is from one snapshot, so its difference from the gap at rest is noisy. A gap is at Γ. It passes over one filled level for every 20 anions, and up to as many empty ones that are spread over fewer than ten atoms. The number of empty levels that are passed over is 1 in r²SCAN, 1 in HSE06, and in dielectric-dependent PBE0 1 at rest and 0 in the snapshot. So those four gaps may not all end on the same level. With no empty level passed over in each, and the same filled ones, the gaps would be 3.47, 4.54, 5.08 and 4.65 eV. Our DFT code is version 0.2.0, and VASP is version 6.6.1, in our patched build r10. PET-MAD gives forces in two ways, as the gradient of its energy and by a quicker direct prediction, which needn't agree with it. This cell was quenched with the gradient, and the glasses in the method's own check against measurements with the direct forces. The optical permittivity is from r²SCAN in VASP.", "check_against_measurements": {"summary": "Barriers for holes were compared with 18 photoemission values from three groups, mostly of simple oxides on GaN. A change of insulator within one group's values was 0.63 eV off, against 1.03 eV for predicting no change, but among the metal oxides alone it was hardly better than predicting no change. Barriers for electrons failed the same check (1.6 eV off, no better than no change), and oxynitrides, the interface's own dipole and the other properties are unchecked.", "properties": {"barrier for holes": {"bar": "missed, with an error in a change of 0.63 eV, where 0.5 was allowed and predicting no change gives 1.03", "least_change_taken_as_resolved": "0.65 eV"}}, "failed": {"barrier for electrons": "an error in a change of 1.63 eV, against a bar of 0.50 and 1.60 for predicting no change"}}, "known_limit": "Against 12 measured cases on GaN and SiC, ten of this method's conduction edges were within about 0.8 eV, as often high as low. MgO's was about 3 eV too low, and that of an oxide of Al and Ti 1.5 eV too high. So a change in the barrier for electrons between insulators was no better than predicting none.", "caveats": ["By our own rule, a cell is partly crystallised if its cations' strongest Bragg peak is over half a perfect crystal's. Glassy ones have 0.15 to 0.4 of it, and some lie between.", "The hybrid's gaps of these glasses can miss those of real films by about 2 eV either way. Silica's is 9.9 eV against a measured 8.9 (Afanas'ev and Stesmans, 2000), and MgO's barriers on GaN are 2.3 eV for holes and 0.1 for electrons, against a measured 1.2 and 2.8 (Supardan and colleagues, 2019)."], "quench_ps": 13.8, "partly_crystallised": false, "density_g_cm3": 5.042, "optical_permittivity_zz": 4.433, "gap_ev": {"r2scan": 3.623, "hse06": 4.671, "dielectric_dependent_pbe0": 5.212, "dielectric_dependent_pbe0_with_vibrations": 4.652}, "cations": {"La": {"anions_around": 7.778, "median_bond_angstrom": 2.563}, "Nb": {"anions_around": 5.762, "median_bond_angstrom": 1.97}}, "largest_force_left_ev_angstrom": 0.039, "structure_from_learned_potential": {"lattice_angstrom": [[11.203, 0.0, 0.0], [0.0, 11.203, 0.0], [0.0, 0.0, 11.203]], "sites_fractional": [["La", 0.2211, 0.3083, 0.0651], ["O", 0.9843, 0.9545, 0.0489], ["O", 0.1376, 0.7469, 0.4008], ["O", 0.7168, 0.6072, 0.6423], ["Nb", 0.3385, 0.0992, 0.8138], ["Nb", 0.1848, 0.2672, 0.4403], ["Nb", 0.4285, 0.316, 0.2818], ["Nb", 0.0236, 0.1167, 0.674], ["O", 0.1093, 0.4943, 0.449], ["O", 0.2895, 0.622, 0.5516], ["O", 0.3386, 0.2424, 0.8934], ["Nb", 0.4227, 0.6243, 0.9512], ["O", 0.8598, 0.1746, 0.6842], ["O", 0.3132, 0.4908, 0.9531], ["O", 0.0908, 0.2474, 0.5849], ["Nb", 0.4246, 0.8971, 0.979], ["Nb", 0.6524, 0.1471, 0.3723], ["O", 0.7444, 0.5329, 0.4077], ["La", 0.6231, 0.7747, 0.2412], ["O", 0.6702, 0.2657, 0.8794], ["O", 0.5039, 0.0311, 0.8929], ["O", 0.6746, 0.5649, 0.1696], ["O", 0.2721, 0.4108, 0.7224], ["O", 0.8197, 0.4789, 0.8339], ["O", 0.4552, 0.6413, 0.1125], ["La", 0.8495, 0.9355, 0.4551], ["O", 0.0486, 0.2855, 0.3387], ["O", 0.0355, 0.1929, 0.105], ["Nb", 0.9298, 0.2267, 0.2357], ["La", 0.269, 0.6754, 0.2194], ["La", 0.7296, 0.6361, 0.9553], ["O", 0.6532, 0.0251, 0.2633], ["O", 0.3021, 0.7754, 0.0076], ["O", 0.8536, 0.3747, 0.2212], ["La", 0.1307, 0.8684, 0.8865], ["La", 0.4717, 0.3678, 0.7674], ["O", 0.1481, 0.5028, 0.149], ["Nb", 0.4088, 0.5359, 0.4491], ["O", 0.7631, 0.0445, 0.9172], ["O", 0.6772, 0.0632, 0.5124], ["Nb", 0.8935, 0.5917, 0.6954], ["O", 0.5493, 0.532, 0.8903], ["O", 0.6337, 0.2798, 0.2257], ["O", 0.8753, 0.703, 0.8094], ["O", 0.4519, 0.1533, 0.7017], ["O", 0.2053, 0.0986, 0.4244], ["Nb", 0.0442, 0.5613, 0.0335], ["O", 0.2905, 0.8872, 0.5179], ["O", 0.8867, 0.5508, 0.0554], ["O", 0.0629, 0.544, 0.6937], ["O", 0.6541, 0.311, 0.6665], ["O", 0.1035, 0.6626, 0.9122], ["Nb", 0.9076, 0.0976, 0.9741], ["O", 0.5408, 0.4362, 0.3577], ["Nb", 0.8007, 0.3187, 0.788], ["Nb", 0.6423, 0.7549, 0.601], ["O", 0.8315, 0.808, 0.2988], ["O", 0.9177, 0.2515, 0.892], ["O", 0.2664, 0.2642, 0.2715], ["O", 0.3206, 0.6491, 0.7946], ["O", 0.7199, 0.3074, 0.4356], ["O", 0.1911, 0.0973, 0.7369], ["O", 0.2852, 0.0109, 0.9667], ["O", 0.0935, 0.434, 0.9225], ["O", 0.1465, 0.768, 0.675], ["Nb", 0.1065, 0.6323, 0.522], ["O", 0.9972, 0.0327, 0.8294], ["Nb", 0.1795, 0.9321, 0.383], ["La", 0.6126, 0.1336, 0.0655], ["Nb", 0.6936, 0.4321, 0.5433], ["O", 0.7225, 0.877, 0.672], ["Nb", 0.933, 0.837, 0.1671], ["O", 0.5248, 0.4896, 0.577], ["O", 0.2727, 0.8941, 0.2619], ["O", 0.5222, 0.7713, 0.9112], ["Nb", 0.1989, 0.5227, 0.8082], ["O", 0.3313, 0.9003, 0.7769], ["O", 0.0237, 0.937, 0.3057], ["Nb", 0.7029, 0.4406, 0.2711], ["O", 0.0505, 0.7234, 0.1394], ["O", 0.0179, 0.9959, 0.5672], ["O", 0.4852, 0.7583, 0.6405], ["O", 0.4855, 0.1834, 0.3759], ["O", 0.4339, 0.292, 0.119], ["O", 0.3407, 0.4863, 0.2991], ["La", 0.6486, 0.0723, 0.7259], ["O", 0.7936, 0.7989, 0.0801], ["O", 0.5072, 0.921, 0.1161], ["Nb", 0.3091, 0.7913, 0.6506], ["O", 0.8451, 0.4224, 0.6254], ["O", 0.6613, 0.8017, 0.4473], ["O", 0.3238, 0.3526, 0.479], ["O", 0.8148, 0.1519, 0.1099], ["O", 0.8498, 0.1262, 0.3455], ["O", 0.4533, 0.675, 0.3767], ["O", 0.9373, 0.6786, 0.5541]]}, "structure_after_r2scan": {"lattice_angstrom": [[11.329, 0.04, 0.132], [0.04, 10.825, -0.014], [0.132, -0.014, 11.435]], "sites_fractional": [["La", 0.2238, 0.2944, 0.0631], ["O", 0.9873, 0.9519, 0.0491], ["O", 0.1377, 0.741, 0.4056], ["O", 0.7253, 0.6074, 0.6429], ["Nb", 0.3411, 0.103, 0.8067], ["Nb", 0.1767, 0.2905, 0.4427], ["Nb", 0.4196, 0.3077, 0.2866], ["Nb", 0.0297, 0.1155, 0.6748], ["O", 0.1161, 0.477, 0.4651], ["O", 0.2932, 0.6207, 0.5518], ["O", 0.3481, 0.248, 0.8886], ["Nb", 0.4221, 0.6212, 0.9533], ["O", 0.8638, 0.1706, 0.6882], ["O", 0.312, 0.4868, 0.9495], ["O", 0.0891, 0.2507, 0.5856], ["Nb", 0.4222, 0.9033, 0.9792], ["Nb", 0.6515, 0.1408, 0.3676], ["O", 0.7316, 0.5404, 0.4045], ["La", 0.6267, 0.7837, 0.2481], ["O", 0.6678, 0.2609, 0.8734], ["O", 0.5022, 0.0337, 0.887], ["O", 0.6742, 0.5672, 0.1669], ["O", 0.2718, 0.4069, 0.7184], ["O", 0.8167, 0.4848, 0.8299], ["O", 0.4472, 0.6325, 0.111], ["La", 0.8542, 0.9345, 0.4598], ["O", 0.038, 0.2795, 0.3417], ["O", 0.0336, 0.1972, 0.1049], ["Nb", 0.9289, 0.227, 0.2353], ["La", 0.2625, 0.6779, 0.2149], ["La", 0.7308, 0.6425, 0.9591], ["O", 0.6508, 0.0102, 0.2647], ["O", 0.3019, 0.7768, 0.0075], ["O", 0.8521, 0.3801, 0.2244], ["La", 0.1322, 0.8714, 0.891], ["La", 0.4733, 0.3777, 0.7573], ["O", 0.1458, 0.4905, 0.1451], ["Nb", 0.4139, 0.5461, 0.443], ["O", 0.7656, 0.0359, 0.9168], ["O", 0.6771, 0.0655, 0.5102], ["Nb", 0.8986, 0.5944, 0.7025], ["O", 0.5525, 0.5301, 0.8919], ["O", 0.6396, 0.2725, 0.2264], ["O", 0.8791, 0.713, 0.8113], ["O", 0.4543, 0.1561, 0.6954], ["O", 0.1967, 0.1073, 0.4227], ["Nb", 0.0441, 0.5511, 0.0327], ["O", 0.2861, 0.8909, 0.521], ["O", 0.8867, 0.5428, 0.0465], ["O", 0.0617, 0.5392, 0.7018], ["O", 0.6587, 0.3145, 0.6662], ["O", 0.1045, 0.6595, 0.9161], ["Nb", 0.9039, 0.0935, 0.9739], ["O", 0.5287, 0.4381, 0.3386], ["Nb", 0.8012, 0.3171, 0.7873], ["Nb", 0.6403, 0.7522, 0.5991], ["O", 0.8356, 0.8049, 0.3039], ["O", 0.9095, 0.255, 0.8954], ["O", 0.2557, 0.2757, 0.2744], ["O", 0.3237, 0.6462, 0.7948], ["O", 0.7121, 0.3095, 0.4323], ["O", 0.1929, 0.1042, 0.7369], ["O", 0.2832, 0.0205, 0.9642], ["O", 0.0988, 0.4227, 0.9217], ["O", 0.1484, 0.7588, 0.6728], ["Nb", 0.1109, 0.6311, 0.5284], ["O", 0.002, 0.0349, 0.8317], ["Nb", 0.1774, 0.9401, 0.3882], ["La", 0.6129, 0.1351, 0.0628], ["Nb", 0.7065, 0.4344, 0.5445], ["O", 0.7201, 0.8741, 0.6714], ["Nb", 0.935, 0.837, 0.1734], ["O", 0.5362, 0.4966, 0.562], ["O", 0.2717, 0.8998, 0.268], ["O", 0.5211, 0.7733, 0.913], ["Nb", 0.2002, 0.5199, 0.8093], ["O", 0.3283, 0.9026, 0.7763], ["O", 0.0252, 0.9376, 0.3068], ["Nb", 0.6978, 0.4416, 0.2709], ["O", 0.0474, 0.7158, 0.1421], ["O", 0.0251, 0.9904, 0.5693], ["O", 0.4827, 0.7607, 0.6367], ["O", 0.4823, 0.1739, 0.3717], ["O", 0.4316, 0.2735, 0.1277], ["O", 0.3279, 0.5011, 0.3098], ["La", 0.6478, 0.0742, 0.725], ["O", 0.7958, 0.8024, 0.0896], ["O", 0.5036, 0.9316, 0.111], ["Nb", 0.3102, 0.7923, 0.6494], ["O", 0.8539, 0.419, 0.6245], ["O", 0.6665, 0.8031, 0.4507], ["O", 0.3284, 0.3489, 0.4742], ["O", 0.8145, 0.1474, 0.1096], ["O", 0.8412, 0.1207, 0.3394], ["O", 0.4593, 0.6893, 0.3748], ["O", 0.9447, 0.6775, 0.5577]]}, "run_times": ["r²SCAN and HSE06 on the channel's crystal in our DFT code (8 atoms): 8 s on 16 vCPUs (Intel Xeon).", "melt and quench of the insulator on the channel with PET-MAD, 10 runs (276 atoms): 1,242 to 2,063 s each on 16 vCPUs (AMD EPYC).", "r²SCAN relaxation of the stack in our DFT code, 10 runs (372 atoms): 257 to 844 s each on 16 vCPUs (AMD EPYC, Intel Xeon).", "melt, quench and vibrations of the glass with PET-MAD, on its energy's gradient, 6 runs (96 atoms): 3,297 to 3,760 s each on 4 vCPUs (AMD EPYC).", "r²SCAN relaxation of the glass in our DFT code, 6 runs (96 atoms): 187 to 594 s each on 16 vCPUs (AMD EPYC).", "levels of the glass in our DFT code, once with HSE06 and twice with dielectric-dependent PBE0, 6 runs (96 atoms): 246 to 633 s each on 16 vCPUs (AMD EPYC, Intel Xeon)."]}